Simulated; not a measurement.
{"formula": "RbMgCl3·6H2O", "space_group": "C2/c", "property": "relaxed structure and formation energy", "method": {"name": "r²SCAN", "program": "dft", "known_error": "On oxides and halides in our tests, it missed measured formation enthalpies by 0.07 eV per atom and volumes by 1% on average. Its competing phases and elements may have used any of our builds. Put on one zero, their energies agreed within 0.13 meV per atom in nine of ten, but about one magnetic run in fifty ended in another state."}, "notes": ["The hull is built from a list of measured and predicted phases of these elements, in the same method. Most of those were relaxed by a learned potential and then loosely by DFT, which in a few left the potential's cell as it was.", "The formation energy leaves out zero-point energy, which matters with so much hydrogen.", "A label such as O1 counts that element's sites, in the structure's order.", "The gap in r²SCAN is typically 20 to 30% too narrow, by our tests."], "values": {"formation_energy_eV_per_atom": -1.338, "energy_above_hull_meV_per_atom": 0, "cohesive_energy_eV_per_atom": 3.57, "band_gap_eV": 5.84, "gap_is_direct": true, "least_direct_gap_eV": 5.84, "density_g_per_cm3": 1.82, "volume_Å3_per_atom": 12.86, "magnetic_order": "none", "dimensions_of_bonding": 3, "is_polar": false, "nearest_neighbours_Å": {"O–H": 0.97, "Mg–O": 2.05, "H–Cl": 2.17, "Rb–Cl": 3.31}, "neighbours": {"Rb": "6 Cl (2 at 3.31, 2 at 3.33 and 2 at 3.36 Å) [RbCl₆ octahedron]", "Mg": "6 O (2 at 2.05 and 4 at 2.06 Å) [MgO₆ octahedron]", "O1, O2 and O3": "2 H at 0.97 Å (106° apart) and 1 Mg at 2.05 to 2.06 Å", "H1, H2, H3, H4, H5 and H6": "1 O at 0.97 Å, facing 1 Cl at 2.17 to 2.24 Å (O–H···Cl 168 to 174°)", "Cl1": "2 H at 2.17 Å (bonded to other atoms) and 2 Rb at 3.33 Å (Rb–Cl–Rb 180°)", "Cl2": "4 H at 2.18 to 2.23 Å (bonded to other atoms) and 2 Rb at 3.31 and 3.36 Å (Rb–Cl–Rb 177°)"}, "lowest_mixture_of_other_formulas": [{"formula": "MgCl2·9H2O", "space_group": "C2/c", "share_of_atoms": 0.522, "formation_energy_eV_per_atom": -1.189, "structure_is_by_analogy": true}, {"formula": "MgCl2·4H2O", "space_group": "Pbcn", "share_of_atoms": 0.391, "formation_energy_eV_per_atom": -1.319, "structure_is_from": "the Materials Project"}, {"formula": "RbCl", "space_group": "Fm-3m", "share_of_atoms": 0.087, "formation_energy_eV_per_atom": -2.225, "structure_is_from": "the Materials Project"}], "energy_above_that_mixture_meV_per_atom": -8}, "structure": {"cell": {"a": 9.312, "b": 9.546, "c": 13.312, "beta": 90.13}, "sites": [["Rb", "4e", 0, 0.4989, 0.25], ["Mg", "4a", 0, 0, 0], ["O", "8f", 0.0888, 0.0112, 0.6413], ["O", "8f", 0.0938, 0.1879, 0.464], ["O", "8f", 0.1809, 0.1026, 0.9494], ["H", "8f", 0.0614, 0.2819, 0.4811], ["H", "8f", 0.1225, 0.0703, 0.1784], ["H", "8f", 0.135, 0.0923, 0.6717], ["H", "8f", 0.1529, 0.1983, 0.4043], ["H", "8f", 0.1951, 0.1528, 0.8865], ["H", "8f", 0.2237, 0.4212, 0.0259], ["Cl", "4b", 0, 0.5, 0], ["Cl", "8f", 0.2457, 0.2406, 0.254]], "relaxed_in": "r²SCAN", "before_relaxation": {"source": "a calculated one from the Alexandria database", "space_group": "P1", "cell": {"a": 6.633, "b": 6.761, "c": 13.562, "alpha": 90.01, "beta": 91.75, "gamma": 91.01}, "sites": [["Rb", "1a", 0, 0, 0], ["Rb", "1a", 0.0001, 0.9957, 0.5064], ["Mg", "1a", 0.4917, 0.4888, 0.7541], ["Mg", "1a", 0.5051, 0.4855, 0.2534], ["O", "1a", 0.2088, 0.3948, 0.2874], ["O", "1a", 0.2162, 0.5937, 0.7978], ["O", "1a", 0.371, 0.3996, 0.6176], ["O", "1a", 0.4036, 0.7622, 0.2095], ["O", "1a", 0.4078, 0.2124, 0.8119], ["O", "1a", 0.4557, 0.3965, 0.106], ["O", "1a", 0.5692, 0.7686, 0.6984], ["O", "1a", 0.5764, 0.5937, 0.3923], ["O", "1a", 0.594, 0.2053, 0.2957], ["O", "1a", 0.6144, 0.581, 0.8905], ["O", "1a", 0.7701, 0.3865, 0.7165], ["O", "1a", 0.8132, 0.5596, 0.2141], ["H", "1a", 0.0835, 0.4683, 0.2774], ["H", "1a", 0.1468, 0.7161, 0.7779], ["H", "1a", 0.1492, 0.5443, 0.8568], ["H", "1a", 0.1662, 0.2557, 0.2761], ["H", "1a", 0.2435, 0.4403, 0.5839], ["H", "1a", 0.2833, 0.8325, 0.2309], ["H", "1a", 0.2898, 0.1379, 0.7846], ["H", "1a", 0.3279, 0.4383, 0.0738], ["H", "1a", 0.4291, 0.2956, 0.5772], ["H", "1a", 0.445, 0.8284, 0.1481], ["H", "1a", 0.4514, 0.1432, 0.8726], ["H", "1a", 0.4819, 0.2639, 0.0791], ["H", "1a", 0.5336, 0.7192, 0.4215], ["H", "1a", 0.5361, 0.8282, 0.6338], ["H", "1a", 0.5544, 0.1443, 0.3589], ["H", "1a", 0.5595, 0.6898, 0.929], ["H", "1a", 0.6943, 0.5502, 0.433], ["H", "1a", 0.6936, 0.8366, 0.723], ["H", "1a", 0.7164, 0.1365, 0.2761], ["H", "1a", 0.7409, 0.5418, 0.9248], ["H", "1a", 0.8324, 0.2588, 0.7328], ["H", "1a", 0.8351, 0.4346, 0.6557], ["H", "1a", 0.8548, 0.6988, 0.2288], ["H", "1a", 0.8578, 0.5353, 0.146], ["Cl", "1a", 0.019, 0.4937, 0.0084], ["Cl", "1a", 0.4942, 0.0038, 0.4962], ["Cl", "1a", 0.5053, 0.9755, 0.0108], ["Cl", "1a", 0.9605, 0.5014, 0.5184], ["Cl", "1a", 0.9914, 0.9867, 0.7549], ["Cl", "1a", 0.9984, 0.9791, 0.2521]]}}, "notes_on_the_results": {"notes": ["DFT reaches this structure both by itself and after a learned potential has taken the relaxation's first steps. No distortion of lower symmetry was looked for, except any that an order of spins or orbitals brings, so the crystal may be unstable against one.", "The crystal's relaxation began in space group P1 with 46 atoms in the primitive cell, and ended within 0.03 Å of the higher symmetry of space group C2/c.", "The formation energy is relative to bcc Rb, hcp Mg, O₂ molecules, H₂ molecules and Cl₂ molecules.", "No other structure of this formula was found to lie lower.", "No moments survive from a start with parallel spins.", "The band gap is direct, at Γ."]}, "run_times": {"relaxation_and_ground_state": ["The learned potential PET-MAD, first guess at the structure, which DFT may not use (46 atoms): 17 s on 4 vCPUs (Intel Xeon).", "r²SCAN single point, 2 runs (46 atoms, 16 k-points, spin-polarised): 17 to 21 s each on 16 vCPUs (Intel Xeon).", "r²SCAN relaxation, 3 runs (46 atoms): from 31 s (12 k-points, 9 steps) to 42 s (64 k-points, 2 steps) on 16 vCPUs (Intel Xeon), summing to 1.8 min.", "r²SCAN single point with band energies, 2 runs (46 atoms, 16 k-points): 38 s (bands at 72 k-points) and 42 s (bands at 38 k-points) on 16 vCPUs (Intel Xeon).", "Together these used 61 vCPU-minutes."]}}